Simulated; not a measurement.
{"formula": "Dy2Cu(SO4)2(TeO3)2", "space_group": "P-1", "property": "effective masses", "method": {"name": "r²SCAN without spin–orbit coupling or phonons, as the bare bands' conductivity masses, averaged over each edge's carriers at 300 K", "program": "Our DFT code and BoltzTraP2 26.3.1", "known_error": "We have no test on magnets or on bands as narrow as its electrons' and holes', whose masses depend strongly on the functional, and whose real carriers often hop as small polarons."}, "notes": ["A carrier's mass is the harmonic mean over directions.", "The distance to the next band is the least at one k-point, among the states within 0.1 eV of the edge.", "Real 4f levels, which are left out, can lie within the gap, and then take the place of a band edge.", "The moments are held in their order, which a real crystal may have lost at 300 K. Another order, even of nearly the same energy, can halve or double a heavy mass.", "Values are capped at 50 mₑ. A heavier mass is only rough, and the interpolation's noise can make it far too light.", "The remaining notes are on the crystal's structure and ground state.", "Dy is calculated as trivalent, with its 4f electrons held in the core, so their moment and levels are left out. Its PAW file is pslibrary's, regenerated with an added f projector that was set by agreement with VASP.", "The ground state's values with spin–orbit coupling are our DFT code's without it, plus the changes that VASP finds in r²SCAN, since our DFT code can't add it with our PAW files that hold 4f electrons in the core.", "r²SCAN can choose the wrong magnetic order, or give one to a crystal that really has none."], "caution": "Some of these results are doubtful; see the notes after them.", "values": {"electron_mass_mₑ": "over 50", "electron_masses_by_direction_mₑ": {"at 15° from the normal to the bc plane": 39, "at 10° from [01−1]": "over 50", "at 11° from [1−1−1]": "over 50"}, "electron_density_of_states_mass_mₑ": 19, "effective_density_of_conduction_states_at_300_K_per_cm3": 2.1e+21, "distance_to_the_next_conduction_band_of_its_spin_eV": 2.11, "hole_mass_mₑ": "over 50", "hole_masses_by_direction_mₑ": {"at 11° from b": 47, "at 10° from the normal to the ab plane": "over 50", "at 11° from a": "over 50"}, "hole_density_of_states_mass_mₑ": 18, "effective_density_of_valence_states_at_300_K_per_cm3": 1.9e+21, "distance_to_the_next_valence_band_of_its_spin_eV": 0.29}, "structure": {"cell": {"a": 5.159, "b": 7.832, "c": 8.118, "alpha": 62.38, "beta": 74.08, "gamma": 85.28}, "sites": [["Dy", "2i", 0.066, 0.2501, 0.5209], ["Cu", "1a", 0, 0, 0], ["Te", "2i", 0.4926, 0.7273, 0.1531], ["S", "2i", 0.257, 0.7459, 0.7504], ["O", "2i", 0.1413, 0.743, 0.9371], ["O", "2i", 0.1485, 0.5837, 0.7385], ["O", "2i", 0.1763, 0.921, 0.5934], ["O", "2i", 0.2524, 0.9275, 0.1569], ["O", "2i", 0.2536, 0.5591, 0.3888], ["O", "2i", 0.2708, 0.1866, 0.7562], ["O", "2i", 0.4469, 0.2599, 0.287]], "relaxed_in": "r²SCAN", "starting_structure": "a measured one from the Crystallography Open Database"}, "ground_state": {"method": "r²SCAN", "program": "our DFT code", "energy_above_hull_meV_per_atom": 0, "magnetic_order_without_4f_moments": "antiferromagnetic"}, "notes_on_the_results": {"notes": ["Electrons: 39.4 mₑ at 15° from the normal to the bc plane, 220 at 10° from [01−1] and 1500 at 11° from [1−1−1], with a harmonic mean of 98. Their density-of-states mass, with all bands and valleys, is 19.4 mₑ. At the edge's own wavevector, the next band of its spin lies 2.37 eV higher. Among the states within 0.1 eV of the edge, that vertical distance falls to about 2.11 eV.", "Holes: 47.2 mₑ at 11° from b, 130 at 10° from the normal to the ab plane and 480 at 11° from a, with a harmonic mean of 96. Their density-of-states mass, with all bands and valleys, is 18.0 mₑ. At the edge's own wavevector, the next band of its spin lies 0.31 eV lower. Among the states within 0.1 eV of the edge, that vertical distance falls to about 0.29 eV.", "The gap of these bands, 1.68 eV, is well under HSE06's, 4.34, but HSE06 can overstate the gaps of such compounds, so either may be the nearer.", "The magnetic cell is twice as large as the crystal's primitive cell. That folds the bands, so the next band can be the same one, brought from another wavevector.", "The remaining notes are on the crystal's structure and ground state.", "Without a U, the gap in r²SCAN of a compound with moments on an open d shell can be several times too narrow."]}, "run_times": {"this_property": ["Our DFT code, r²SCAN single point with band energies, 5 runs (42 atoms, 80 k-points, spin-polarised): from 52 s (bands at 2 k-points) to 3.5 min (bands at 320 k-points) on 16 vCPUs (AMD EPYC), summing to 11 min.", "BoltzTraP2, band interpolation and Boltzmann transport (42 atoms, 6 bands, 51 irreducible k-points): 3 s on 4 vCPUs (Intel Xeon).", "Together these used 2.9 vCPU-hours."]}}